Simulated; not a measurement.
{"formula": "SrGe2P2", "space_group": "P4_2mc", "property": "point defect", "of": {"defect": "Sr vacancy", "site": ["Sr", "2a", 0, 0, 0]}, "method": {"name": "r²SCAN supercell at one k-point, searched from several starting structures in PBEsol, corrected for its size, and set against HSE06's band edges", "program": "VASP 6.6.1, with our DFT code for the band edges and the permittivity, and pydefect 0.10.1 for the correction"}, "notes": ["At the higher charges, the vacancy's holes can bond the anions around it in many ways. So further starting structures brought those anions together, or moved one towards the empty site. The most promising new structures, if any, were also relaxed in r²SCAN, and count where it finds them clearly lower. A still lower one isn't ruled out.", "Only the nearest neighbours are listed, so longer bonds may be left out."], "caution": "Some of these results are doubtful; see the notes after them.", "structure": {"cell": {"a": 7.532, "c": 8.321}, "sites": [["Sr", "2a", 0, 0, 0], ["Sr", "2c", 0, 0.5, 0.0297], ["Ge", "4e", 0.1655, 0.5, 0.6195], ["Ge", "4e", 0.3301, 0.5, 0.3674], ["P", "8f", 0.2302, 0.2433, 0.7603]], "relaxed_in": "r²SCAN", "starting_structure": "a guess, made by putting other elements into another crystal's structure, and relaxing or resizing it with learned potentials"}, "values": {"host_band_gap_eV": 1.12, "stable_charges": [0, -1, -2], "transition_levels": [{"charges": "0/-1", "above_valence_band_eV": 0.01, "below_conduction_band_eV": 1.11, "kind": "shallow acceptor"}, {"charges": "-1/-2", "above_valence_band_eV": 0.05, "below_conduction_band_eV": 1.07, "kind": "shallow acceptor"}], "formation_energy_with_fermi_level_at_valence_band_top_eV": {"0": 1.64, "-1": 1.65, "-2": 1.7}, "formation_energy_with_fermi_level_in_mid_gap_eV": 0.58, "growth_for_these_energies": {"favours_the_defect": "most", "chemical_potentials_from_elements_at_0_K_eV": {"Sr": -2.62}, "in_equilibrium_with": ["the phases into which the crystal would decompose, in its place", "elemental Ge", "solid SrP₃ from the Materials Project", "solid Sr₃Ge₂P₄ from the Materials Project"]}}, "ground_state": {"method": "r²SCAN", "program": "our DFT code", "energy_above_hull_meV_per_atom": 21, "magnetic_order": "none"}, "notes_on_the_results": {"notes": ["Charges from +2 to −4 were calculated, in a supercell of 60 atoms whose images lie 10.7 Å apart. There, at one mean-value k-point, away from Γ, VASP relaxed 28 defect structures with PBEsol, and then, with r²SCAN, the best at each charge that the defect held. A relaxation stops, often at its first step in the second functional, once it is predicted to gain under 4 meV more in the first or 8 meV in the second, and that gain is counted. One that runs out of steps may have up to 50 meV left. The size correction (after Kumagai and Oba) uses a static permittivity of 17 to 21 by axis. Of two sites it is on the one that is lowest at a charge of −2, by 0.01 eV in PBEsol. Its other charges were started only there, and on another site its levels may differ.", "Aligned by the mean electrostatic potential, HSE06's valence-band top lies 0.23 eV below r²SCAN's, and its conduction-band bottom 0.14 eV above r²SCAN's, whose gap is 0.75 eV with the supercell's settings. Unless it is said below, a deep level stays put while those edges move, so its depth changes by that edge's shift.", "The level (0/−1) is shallow: no deeper state of its hole was found by a search that began in PBEsol, and a hydrogen-like model with a calculated band mass of 0.34 free-electron masses binds it by roughly 0.012 eV. The level (−1/−2) is shallow: no deeper state of its hole was found by a search that began in PBEsol, and a hydrogen-like model with a calculated band mass of 0.34 free-electron masses binds it by roughly 0.049 eV.", "At a charge of −2, its 8 nearest P (at first 3.22 to 3.32 Å away) move about 0.05 Å outwards, and its 2 nearest Sr (at first 3.77 Å away) move about 0.5 Å inwards.", "At a charge of 0 it or the atoms near it can rearrange, but the best such structure that was found misses being stable by 0.46 eV where it comes nearest: one P atom nearby moves 3.6 Å, into the empty site, and then has 2 P at 2.21 to 2.24 Å, and 5 atoms have between them formed 2 P–P bonds of 2.21 to 2.24 Å and 1 Ge–Ge bond of 2.81 Å.", "These energies put the crystal 21 meV per atom above its competing phases of other formulas, which is within the functional's error, so it is taken as level with them, which narrows the chemical potentials' range or fixes them.", "With the Fermi level at the valence-band top, the formation energy is 2.69 eV at a charge of +2 and 2.23 eV at +1. By these runs those charges are never stable, and in a larger cell the defect may not keep them.", "With the Fermi level less than 0.27 eV below the conduction-band bottom its energy is below zero, so it would form until it had pushed the Fermi level back.", "The remaining notes are on the crystal's structure and ground state.", "At its size, the gap in r²SCAN is typically 20 to 40% too narrow, by our tests, and can be under half the real one."], "on_the_method": {"known_error": "This sort of defect wasn't checked systematically, but donors' levels deeper than 0.1 eV were 0.4 eV from measured ones on average, and anion vacancies' 0.6 eV; formation energies were 0.5 eV off for Schottky and Frenkel pairs, nearly all in halides, and a like calculation of neutral oxygen vacancies was 0.8 eV off."}}, "run_times": {"this_property": ["Our DFT code, r²SCAN single point (20 atoms, 3×3×3 k-mesh): 15 s on 4 vCPUs (AMD EPYC).", "Our DFT code, HSE06 single point with band energies (20 atoms, 32 k-points, bands at 2 k-points): 2.7 min on 16 vCPUs (AMD EPYC).", "Our DFT code, r²SCAN single point with band energies (20 atoms, 54 k-points, bands at 4 k-points): 21 s on 4 vCPUs (AMD EPYC).", "Our DFT code, r²SCAN DFPT Γ-point phonons, permittivity and Born charges with their ground state (20 atoms, 48 k-points, 6×6×6 k-mesh for the density and further k-points of its own for the field's response): 3.0 min on 16 vCPUs (Intel Xeon).", "pydefect, finite-size charge corrections, 22 runs: 2 to 3 s each on 4 vCPUs (AMD EPYC), summing to 58 s.", "Its runs, timed or not, include those on the perfect crystal, and any on an element, but not those behind its hull of competing phases."]}}